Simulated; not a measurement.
{"material": "amorphous SiO₂/largely crystalline HfO₂ with an oxide layer of Mg, at 3.6×10¹⁴ cations/cm²", "family": "thinner and thicker dipole layers between amorphous silica and largely crystalline hafnia", "design": {"dopant": "Mg", "codopant": null, "share": 50, "cations": 4}, "added_cations_1e14_per_cm2": {"Mg": 3.63}, "method": "Learned potentials made this structure. NEP89 quenched the two films, and PET-MAD relaxed them, and then, with every mass set to 25 u, melted the middle of the stack at 5000 K, held it at 3200 K for 4.5 ps, cooled it to 1400 K in 9 ps and then to 100 K, and relaxed it. r²SCAN at 500 eV (PAW, Γ point, dipole correction) then relaxed it for up to 12 steps, towards 0.12 eV/Å. Atoms tagged 0 stayed where the potentials put them, and those tagged 2 moved as one body. The undoped stacks' and crystalline oxides' values were calculated beforehand in the DFT code, with the same PAW files. A threshold shift is the vacuum step of a blank, which is the same stack with a layer of HfO₂, less this stack's. The blank's layer has as many cations as this one. What HSE06 adds to the blank is taken from a blank with eight. No cell was tested for whether bonds still join the silica to the hafnia.", "check_against_measurements": "At this dose the method failed its check. With La, Al and Y, mean shifts from the blank were 0.165 V off, where predicting no shift gives 0.166, though the three came out in the measured order. From the stack with no layer, which wasn't the check's zero, they were 0.05 V off. The measured values were interpolated or scaled from other doses, and the other elements and quantities are unchecked at this one. Measured with Mg alone, in other stacks: −0.2 V (Ritzenthaler et al., ICICDT 2015) and −0.5 V (Sato et al., VLSI Symposium 2008), both at unknown doses.", "limits": "There is no silicon channel, gate metal or fixed charge, and the layer was put at the interface by hand. The potentials have no explicit long-range electrostatics. PET-MAD's energies favour large dipoles more than r²SCAN's do, so it probably exaggerates differences between layers. The slab's free faces can set its gap. The melt's height is fixed by an assumed volume for each oxide, which the added thickness mostly repeats.", "note": "This is one small glass. Its step scatters from glass to glass by 0.6 to 1.2 V, depending on the layer, so only the mean of many is a prediction. A state's shares are as the DFT code divides it among the atoms, and another division would give other shares.", "zero_of_the_shifts": "The blank only adds HfO₂ to HfO₂, which should shift nothing, yet its vacuum step lies 0.21 ± 0.05 V from that of the stack with no layer, for an unknown cause. So the zero of these shifts is unsure by about that much, and those from the blank were mostly more negative than the measured ones.", "threshold_shift_of_all_cells_V": {"mean": -0.235, "standard_error": 0.078, "cells": 127, "mean_from_the_stack_with_no_layer": -0.021}, "r2SCAN": {"vacuum_step_hafnia_less_silica_eV": -0.603, "slab_gap_eV": 4.376, "highest_filled_state_shares": {"O": 0.94, "Si": 0.0, "Hf": 0.05, "Mg": 0.01}, "lowest_empty_state_shares": {"O": 0.53, "Si": 0.05, "Hf": 0.39, "Mg": 0.03}, "threshold_shift_V": -1.767, "largest_force_left_eV_per_angstrom": 0.117, "dopants": {"Mg": {"effective_coordination_number": 4.23, "oxygen_bond_angstrom": 2.018, "share_of_its_oxygens_on_Si": 0.78, "share_of_its_oxygens_on_Hf": 0.67}}, "Si_O_Si_bridges": 38, "oxygens_on_one_Si": 21, "O_O_bonds": 0}, "structure_from_the_learned_potentials": {"cell_angstrom": [10.5, 10.5, 28.0], "elements": "O O Si O Si Si Si O O O O Si O O O O O O O Si O Si O Si O Si Si O O Si O Si O O O O O Si O O Si O Si Si O O Si O O O O Si Si O O O Si O Si O O O O O O O O Si O Si Si O O O O O Hf O O Hf Hf Hf O O Hf O O O O O Hf O O Hf Hf Hf Hf O O O O O Hf O Hf O O O Hf O O O O O O O Hf Hf Hf Hf Hf O Hf Hf O O O O O O Hf O O Hf O O O Hf O O Hf O O O O O Mg O Mg Mg O Mg", "tags": "10101110010010010110101010010010010000111011101000000100111001110110001011212111111121122221121212111121122121122222111111212111111121111221111111111111", "positions_angstrom": [[3.941, 1.405, 10.318], [4.858, 1.587, 7.953], [4.906, 6.851, 9.959], [4.294, 5.002, 7.031], [0.53, 2.744, 12.127], [3.132, 0.848, 15.474], [5.753, 3.567, 14.009], [9.667, 4.363, 6.435], [8.791, 8.791, 8.579], [5.268, 8.49, 10.491], [9.619, 6.216, 8.099], [8.195, 3.984, 7.056], [3.67, 6.435, 10.997], [8.882, 0.385, 5.484], [7.023, 5.058, 6.7], [10.204, 2.882, 10.66], [2.601, 3.229, 6.219], [4.677, 1.002, 15.967], [7.464, 3.231, 10.92], [2.325, 1.642, 6.32], [8.847, 5.129, 15.343], [7.65, 1.052, 6.33], [4.68, 4.099, 11.409], [9.894, 7.629, 8.835], [1.862, 3.652, 12.244], [5.708, 5.776, 7.288], [1.197, 8.036, 6.559], [9.324, 7.804, 15.154], [0.794, 8.129, 8.157], [0.125, 5.529, 7.005], [6.244, 6.53, 11.305], [8.999, 10.402, 8.584], [2.305, 1.253, 7.923], [2.594, 9.591, 11.822], [0.942, 1.291, 5.578], [7.701, 0.554, 7.882], [5.988, 5.991, 8.875], [3.509, 1.893, 8.83], [7.787, 8.739, 11.367], [8.609, 0.176, 12.813], [1.772, 0.017, 12.906], [0.524, 9.231, 5.707], [6.358, 8.101, 11.655], [6.263, 8.271, 14.592], [9.966, 3.089, 13.322], [8.339, 3.732, 8.653], [8.631, 6.51, 14.509], [3.242, 3.494, 8.84], [4.696, 9.592, 7.396], [5.389, 7.23, 6.626], [7.774, 2.646, 6.277], [4.857, 0.524, 6.695], [4.173, 8.086, 7.304], [9.124, 5.152, 10.798], [3.883, 7.493, 8.797], [3.593, 0.827, 5.711], [8.861, 3.636, 10.184], [7.211, 9.442, 15.146], [10.067, 6.296, 11.575], [1.544, 5.079, 7.665], [6.196, 0.616, 5.796], [6.407, 0.442, 11.173], [9.865, 9.817, 16.655], [10.056, 7.475, 10.443], [0.556, 6.672, 5.938], [8.925, 0.34, 10.147], [1.009, 1.205, 12.131], [10.387, 0.167, 6.064], [2.803, 8.039, 6.443], [2.924, 4.26, 7.434], [7.948, 10.387, 11.396], [10.269, 0.291, 7.674], [5.15, 2.656, 19.348], [7.723, 6.468, 18.072], [6.225, 4.518, 20.692], [0.577, 8.295, 18.409], [1.95, 6.265, 21.669], [2.184, 6.306, 16.193], [0.789, 4.396, 18.105], [1.483, 6.408, 18.001], [3.089, 7.834, 15.473], [5.501, 2.767, 17.195], [2.481, 9.851, 16.024], [8.677, 8.066, 19.733], [9.635, 1.016, 21.447], [8.752, 1.153, 15.299], [3.172, 0.987, 18.125], [6.223, 1.018, 20.7], [8.421, 2.766, 21.794], [3.28, 8.016, 21.63], [7.113, 6.27, 20.074], [5.048, 8.255, 15.661], [6.98, 3.81, 18.096], [1.95, 9.762, 21.673], [4.158, 7.98, 19.693], [7.114, 2.767, 20.074], [1.936, 2.767, 17.826], [8.419, 6.26, 21.789], [6.83, 1.312, 17.521], [1.081, 6.183, 12.012], [7.022, 6.838, 14.438], [10.086, 6.375, 17.299], [9.637, 4.516, 21.434], [2.673, 9.735, 19.824], [5.625, 2.418, 11.249], [3.276, 1.014, 21.62], [0.199, 2.758, 20.731], [7.681, 9.593, 18.041], [7.114, 9.768, 20.077], [8.723, 4.506, 19.686], [2.662, 6.166, 19.747], [8.419, 9.762, 21.8], [0.198, 6.264, 20.733], [0.197, 9.762, 20.742], [6.223, 8.018, 20.701], [0.91, 4.511, 22.507], [4.223, 4.5, 19.782], [4.204, 0.914, 19.858], [1.709, 9.947, 17.966], [8.944, 4.775, 17.683], [8.607, 3.12, 14.764], [4.475, 4.532, 14.045], [9.635, 8.016, 21.443], [9.121, 8.102, 17.705], [3.278, 4.518, 21.619], [9.208, 2.981, 16.781], [2.22, 2.102, 15.927], [2.679, 2.828, 19.825], [2.974, 0.599, 13.862], [5.134, 6.257, 19.257], [3.263, 5.038, 12.496], [5.18, 9.726, 19.117], [0.91, 1.016, 22.516], [8.933, 0.985, 17.462], [9.027, 6.402, 12.878], [0.534, 1.149, 18.084], [6.417, 3.217, 15.462], [1.949, 2.763, 21.667], [0.909, 8.01, 22.514], [8.624, 1.142, 19.613], [9.283, 9.857, 14.563], [3.102, 8.06, 17.877], [5.476, 2.196, 13.166], [3.754, 3.911, 17.727], [0.671, 9.673, 13.753], [3.076, 7.047, 13.652], [7.384, 5.133, 11.871], [7.201, 4.102, 13.433], [4.348, 10.121, 11.074], [2.351, 7.686, 11.917], [5.727, 8.596, 13.064], [6.043, 10.129, 16.78]]}, "structure_after_r2SCAN": {"cell_angstrom": [10.5, 10.5, 28.0], "elements": "O O Si O Si Si Si O O O O Si O O O O O O O Si O Si O Si O Si Si O O Si O Si O O O O O Si O O Si O Si Si O O Si O O O O Si Si O O O Si O Si O O O O O O O O Si O Si Si O O O O O Hf O O Hf Hf Hf O O Hf O O O O O Hf O O Hf Hf Hf Hf O O O O O Hf O Hf O O O Hf O O O O O O O Hf Hf Hf Hf Hf O Hf Hf O O O O O O Hf O O Hf O O O Hf O O Hf O O O O O Mg O Mg Mg O Mg", "tags": "10101110010010010110101010010010010000111011101000000100111001110110001011212111111121122221121212111121122121122222111111212111111121111221111111111111", "positions_angstrom": [[3.962, 1.389, 10.301], [4.858, 1.587, 7.953], [4.925, 6.838, 9.941], [4.294, 5.002, 7.031], [0.635, 2.698, 12.019], [3.26, 0.768, 15.323], [5.866, 3.474, 13.919], [9.667, 4.363, 6.435], [8.791, 8.791, 8.579], [5.316, 8.462, 10.457], [9.619, 6.216, 8.099], [8.195, 3.984, 7.056], [3.719, 6.363, 10.96], [8.882, 0.385, 5.484], [7.023, 5.058, 6.7], [10.323, 2.854, 10.546], [2.601, 3.229, 6.219], [4.804, 0.921, 15.815], [7.571, 3.154, 10.898], [2.325, 1.642, 6.32], [8.924, 5.054, 15.244], [7.65, 1.052, 6.33], [4.818, 4.069, 11.391], [9.894, 7.629, 8.835], [1.966, 3.602, 12.157], [5.708, 5.776, 7.288], [1.197, 8.036, 6.559], [9.404, 7.727, 15.07], [0.794, 8.129, 8.157], [0.125, 5.529, 7.005], [6.29, 6.505, 11.284], [8.999, 10.402, 8.584], [2.305, 1.253, 7.923], [2.65, 9.518, 11.697], [0.942, 1.291, 5.578], [7.701, 0.554, 7.882], [5.988, 5.991, 8.875], [3.509, 1.893, 8.83], [7.843, 8.706, 11.327], [8.662, 0.153, 12.763], [1.854, -0.043, 12.779], [0.524, 9.231, 5.707], [6.411, 8.072, 11.616], [6.362, 8.224, 14.526], [10.057, 3.034, 13.198], [8.339, 3.732, 8.653], [8.692, 6.44, 14.428], [3.242, 3.494, 8.84], [4.696, 9.592, 7.396], [5.389, 7.23, 6.626], [7.774, 2.646, 6.277], [4.857, 0.524, 6.695], [4.173, 8.086, 7.304], [9.206, 5.102, 10.752], [3.883, 7.493, 8.797], [3.593, 0.827, 5.711], [8.945, 3.586, 10.149], [7.338, 9.38, 15.054], [10.13, 6.251, 11.534], [1.544, 5.079, 7.665], [6.196, 0.616, 5.796], [6.445, 0.384, 11.105], [10.028, 9.752, 16.527], [10.082, 7.454, 10.43], [0.556, 6.672, 5.938], [8.961, 0.345, 10.135], [1.099, 1.154, 12.01], [10.387, 0.167, 6.064], [2.803, 8.039, 6.443], [2.924, 4.26, 7.434], [7.983, 10.353, 11.364], [10.269, 0.291, 7.674], [5.278, 2.58, 19.201], [7.856, 6.395, 17.919], [6.359, 4.434, 20.528], [0.721, 8.213, 18.268], [2.085, 6.18, 21.505], [2.275, 6.218, 16.057], [0.917, 4.313, 17.984], [1.605, 6.314, 17.869], [3.228, 7.76, 15.422], [5.623, 2.679, 17.066], [2.603, 9.778, 15.874], [8.808, 7.983, 19.575], [9.77, 0.932, 21.283], [8.866, 1.079, 15.201], [3.309, 0.905, 17.959], [6.358, 0.934, 20.536], [8.556, 2.682, 21.63], [3.414, 7.932, 21.466], [7.247, 6.186, 19.91], [5.181, 8.208, 15.625], [7.107, 3.746, 17.935], [2.085, 9.678, 21.509], [4.3, 7.895, 19.54], [7.248, 2.683, 19.91], [2.073, 2.694, 17.678], [8.554, 6.176, 21.625], [6.948, 1.24, 17.453], [1.135, 6.14, 11.987], [7.088, 6.777, 14.362], [10.22, 6.293, 17.158], [9.772, 4.432, 21.27], [2.821, 9.646, 19.665], [5.707, 2.373, 11.158], [3.41, 0.93, 21.456], [0.333, 2.674, 20.567], [7.828, 9.512, 17.89], [7.248, 9.684, 19.913], [8.847, 4.425, 19.53], [2.813, 6.095, 19.594], [8.553, 9.678, 21.636], [0.332, 6.18, 20.569], [0.332, 9.678, 20.578], [6.357, 7.934, 20.537], [1.045, 4.427, 22.343], [4.362, 4.423, 19.63], [4.336, 0.835, 19.704], [1.831, 9.876, 17.825], [9.082, 4.696, 17.538], [8.707, 3.039, 14.651], [4.565, 4.402, 14.02], [9.77, 7.932, 21.279], [9.27, 8.016, 17.556], [3.412, 4.434, 21.455], [9.36, 2.905, 16.644], [2.338, 2.016, 15.774], [2.82, 2.732, 19.667], [3.081, 0.529, 13.709], [5.274, 6.179, 19.089], [3.366, 4.976, 12.477], [5.316, 9.642, 18.938], [1.044, 0.932, 22.352], [9.086, 0.922, 17.332], [9.07, 6.349, 12.809], [0.673, 1.08, 17.96], [6.57, 3.067, 15.337], [2.084, 2.679, 21.503], [1.043, 7.926, 22.35], [8.765, 1.065, 19.46], [9.388, 9.791, 14.471], [3.237, 7.974, 17.705], [5.597, 2.112, 13.063], [3.879, 3.836, 17.582], [0.755, 9.607, 13.621], [3.232, 6.963, 13.592], [7.441, 5.097, 11.794], [7.285, 4.064, 13.349], [4.408, 10.1, 11.031], [2.421, 7.621, 11.903], [5.792, 8.576, 13.024], [6.16, 10.054, 16.702]]}, "run_times": ["melt and quench of 2 cells with the learned potential PET-MAD, 64 runs (152 atoms): 2,771 to 5,399 s each on 4 vCPUs (AMD EPYC, Intel Xeon).", "r²SCAN relaxation, 128 runs (152 atoms): 72 to 537 s each on 16 vCPUs (AMD EPYC, Intel Xeon).", "HSE06 single point, 4 runs (152 atoms): 340 to 747 s each on 16 vCPUs (AMD EPYC, Intel Xeon)."]}